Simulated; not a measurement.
{"formula": "BaTiO3", "space_group": "P2_1/m", "property": "relaxed structure and formation energy", "method": {"name": "r²SCAN", "program": "dft", "known_error": "On oxides and halides in our tests, it missed measured formation enthalpies by 0.07 eV per atom and volumes by 1% on average. Its competing phases and elements may have used one too. Put on one zero, their energies agreed within 0.13 meV per atom in nine of ten, but about one magnetic run in fifty ended in another state."}, "notes": ["A learned potential took the relaxation's first steps, and DFT finished it. No distortion of lower symmetry was looked for, except any that an order of spins or orbitals brings, so the crystal may be unstable against one.", "The hull is built from a list of measured and predicted phases of these elements, in the same method. Most of those were relaxed by a learned potential and then loosely by DFT, which in a few left the potential's cell as it was.", "In our tests the cohesive energies of 22 transition metals missed by 0.4 eV per atom on average, and a compound carries its elements' errors in proportion.", "A label such as O1 counts that element's sites, in the structure's order.", "The formation energy is relative to bcc Ba, ω-Ti (lower in r²SCAN than its usual form) and O₂ molecules.", "In a wide-gap oxide of Ti, V, Nb, Ta, Mo or W, the gap in r²SCAN is typically 0 to 15% below the measured edge of absorption, by our tests."], "structure": {"cell": {"a": 5.666, "b": 5.338, "c": 6.727, "beta": 109.06}, "sites": [["Ba", "2e", 0.0494, 0.25, 0.252], ["Ti", "2e", 0.4199, 0.25, 0.9082], ["O", "2e", 0.183, 0.25, 0.6616], ["O", "4f", 0.3151, 0.5022, 0.0636]], "relaxed_in": "r²SCAN", "before_relaxation": {"source": "a calculated one from the Alexandria database", "space_group": "P2_1/m", "cell": {"a": 5.749, "b": 5.379, "c": 6.79, "beta": 108.98}, "sites": [["Ba", "2e", 0.049, 0.25, 0.2507], ["Ti", "2e", 0.42, 0.25, 0.9076], ["O", "2e", 0.1867, 0.25, 0.6603], ["O", "4f", 0.3151, 0.5024, 0.0631]]}}, "values": {"formation_energy_eV_per_atom": -3.334, "energy_above_hull_meV_per_atom": 74, "cohesive_energy_eV_per_atom": 6.38, "band_gap_eV": 4.2, "gap_is_direct": false, "least_direct_gap_eV": 4.21, "density_g_per_cm3": 4.03, "volume_Å3_per_atom": 19.23, "magnetic_order": "none", "dimensions_of_bonding": 3, "is_polar": false, "nearest_neighbours_Å": {"Ti–O": 1.76, "Ba–O": 2.61}, "neighbours": {"Ba": "7 O (5 at 2.61 to 2.77 and 2 at 3.11 Å)", "Ti": "5 O (1 at 1.76, 2 at 1.91 and 2 at 1.96 Å) [TiO₅ square pyramid]", "O1": "1 Ti at 1.76 Å and 3 Ba (1 at 2.61 and 2 at 3.11 Å)", "O2": "2 Ti at 1.91 and 1.96 Å (99° apart) and 2 Ba at 2.63 and 2.77 Å"}, "shortest_distances_of_other_pairs_Å": {"Ti–Ti": 2.96, "Ba–Ti": 3.56}, "lowest_mixture_of_other_formulas": [{"formula": "Ba4Ti3O10", "space_group": "Fmm2", "share_of_atoms": 0.68, "formation_energy_eV_per_atom": -3.355, "structure_is_from": "the Materials Project"}, {"formula": "BaTi2O5", "space_group": "Pnma", "share_of_atoms": 0.32, "formation_energy_eV_per_atom": -3.394, "structure_is_from": "the Materials Project"}], "energy_above_that_mixture_meV_per_atom": 33}, "measured": ["Measured on BaTiO3 (perovskite, P4mm): band gap 3.3 eV (approximate).", "Measured on BaTiO3 (tetragonal, P4mm): band gap 3.2 eV (approximate).", "Measured on BaTiO3 (tetragonal, P4mm): band gap 3.3 eV.", "Measured on BaTiO3 (tetragonal, P4mm): density 6.02 g/cm³ (calculated from crystal structure).", "Measured on BaTiO3 (phase II): density 6.02 g/cm³ (calculated density, as from X-ray cell).", "Measured on BaTiO3 (P4mm): formation enthalpy -1659.8 kJ/mol (298 K).", "Measured on BaTiO3 (P4mm): smallest direct gap 3.05 eV (298 K, optical absorption).", "Measured on BaTiO3 (tetragonal, P4mm): smallest direct gap 3.05 eV (single crystal, 298 K, from k^2 extrapolation, optical absorption edge).", "Measured on BaTiO3 (tetragonal, P4mm): smallest direct gap 3.13 eV (single crystal, 298 K, from k^2 extrapolation, optical absorption edge).", "Measured on BaTiO3 (R3m): volume 12.84 Å³/atom (diffraction)."], "notes_on_the_results": {"notes": ["Through its 7 O, Ba shares edges with 4 Ba and 4 Ti, and corners with 2 Ba and 3 Ti. Through its 5 O, Ti shares edges with 4 Ba and 2 Ti, and corners with 3 Ba.", "The crystal lies 74 meV per atom above another structure of this formula, a measured one (COD 9016624) in space group R3m. That structure has a formation energy of −3.408 eV per atom and 13.0 Å³ per atom, and is listed with 5 atoms in its primitive cell. On its own mesh of k-points, that structure's gap is 2.9 eV in r²SCAN.", "The BaTi₂O₅ in the mixture lies 4 meV per atom below a measured form, which is in space group C2 (COD 2013673).", "No moments survive from a start with parallel spins.", "The band gap is indirect, from a point near k = (0.49, 0, −0.24) to the zone-boundary point k = (0.5, 0, 0). At their nearest, the two edges' k-points lie 0.24 Å⁻¹ apart. The least direct gap lies at the zone-boundary point k = (0.5, 0, 0). Here k is in the reciprocal axes of the conventional cell."]}, "run_times": {"relaxation_and_ground_state": ["The learned potential PET-MAD, first guess at the structure, which DFT may not use (10 atoms): 15 s on 4 vCPUs (AMD EPYC).", "r²SCAN single point, 2 runs (10 atoms): 11 s (60 k-points, spin-polarised) and 16 s (200 k-points) on 4 vCPUs (AMD EPYC).", "r²SCAN relaxation (10 atoms, 60 k-points, 5 steps): 12 s on 4 vCPUs (AMD EPYC).", "r²SCAN single point with band energies (10 atoms, 60 k-points, bands at 125 k-points): 7 s on 16 vCPUs (AMD EPYC).", "r²SCAN single point with band energies, 2 runs (10 atoms, 60 k-points): 9 s (bands at 40 k-points) and 13 s (bands at 42 k-points) on 4 vCPUs (AMD EPYC).", "Together these used 6.9 vCPU-minutes."]}}